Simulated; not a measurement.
{"formula": "Ba4SrF10", "space_group": "I4/m", "property": "spin–orbit splittings at the band edges", "method": {"name": "r²SCAN with spin–orbit coupling", "program": "dft", "known_error": "In our tests on 11 semiconductors with no atom heavier than tellurium, r²SCAN's split-off energies were typically 5% under the measured ones (in Carrier and Wei, arXiv:cond-mat/0403409), while its gaps are usually too narrow, and its spin splittings have had only one test against measurement (Sakano et al., arXiv:1205.3005)."}, "notes": ["The bands, and so the gap, were made self-consistent with spin–orbit coupling, with no atom moved.", "The crystal has an inversion, which with time reversal keeps every level twofold, so no band's spins are split.", "Coordinates of k are in the reciprocal axes of the conventional cell.", "The remaining notes are on the crystal's structure and ground state.", "The gap of a halide in r²SCAN is typically 25 to 35% too narrow, by our tests."], "values": {"r²SCAN_gap_without_the_coupling_eV": 7.39, "r²SCAN_gap_with_the_coupling_eV": 7.38, "valence_top_at": "near k = (0.5, 0, 0)", "conduction_bottom_at": "Γ", "valence_spin_splitting_meV": 0, "valence_spin_splitting_coefficient_α_eV_Å": 0, "conduction_spin_splitting_meV": 0, "conduction_spin_splitting_coefficient_α_eV_Å": 0}, "structure": {"cell": {"a": 9.664, "c": 6.119}, "sites": [["Ba", "8h", 0.2024, 0.3991, 0], ["Sr", "2a", 0, 0, 0], ["F", "4d", 0, 0.5, 0.25], ["F", "16i", 0.0967, 0.1931, 0.2406]], "relaxed_in": "r²SCAN", "starting_structure": "a calculated one from the Alexandria database"}, "ground_state": {"method": "r²SCAN", "program": "dft", "energy_above_hull_meV_per_atom": 8, "magnetic_order": "none"}, "notes_on_the_results": {"notes": ["Without the coupling, neither edge is a threefold level that lies clear of the other bands, so no split-off energy is given."]}, "run_times": {"this_property": ["r²SCAN+SOC single point with band energies (15 atoms, 32 k-points, with a search for the band edges over many further k-points): 13 s on 16 vCPUs (AMD EPYC)."]}}